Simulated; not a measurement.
{"formula": "PbZrO3", "space_group": "I4/mcm", "property": "effective masses", "method": {"name": "r²SCAN without spin–orbit coupling or phonons, as the bare bands' conductivity masses, averaged over each edge's carriers at 300 K", "program": "The DFT code and BoltzTraP2 26.3.1", "known_error": "Without spin–orbit coupling, masses in compounds of Tl, Pb, Bi, Po or At can be far off, and in our tests on two lead chalcogenides were about four times the measured ones or more."}, "notes": ["A carrier's mass is the harmonic mean over directions.", "The distance to the next band is the least at one k-point, among the states within 0.1 eV of the edge.", "Spin–orbit coupling on its heavy atoms can change the masses markedly.", "Coordinates of k are in the reciprocal axes of the conventional cell.", "The remaining notes are on the crystal's structure and ground state.", "The gap in r²SCAN is typically 20 to 30% too narrow, by our tests.", "With spin–orbit coupling a gap in r²SCAN is usually too narrow, so it needn't be nearer the real one than the gap without."], "caution": "The crystal's structure or ground state is in some doubt; see the notes after the results.", "values": {"electron_mass_mₑ": 0.34, "electron_masses_by_direction_mₑ": {"in the ab plane": 0.29, "along c": 0.51}, "electron_density_of_states_mass_mₑ": 0.55, "effective_density_of_conduction_states_at_300_K_per_cm3": 1e+19, "conduction_bottom_at": "zone-boundary point k = (0.5, 0.5, 0)", "distance_to_the_next_conduction_band_eV": 1.04, "hole_mass_mₑ": 0.84, "hole_masses_by_direction_mₑ": {"in the ab plane": 1.1, "along c": 0.57}, "hole_density_of_states_mass_mₑ": 0.85, "effective_density_of_valence_states_at_300_K_per_cm3": 2e+19, "valence_top_at": "zone-boundary point k = (0, 0, 1)", "distance_to_the_next_valence_band_eV": 0.83}, "structure": {"cell": {"a": 5.807, "c": 8.388}, "sites": [["Pb", "4b", 0, 0.5, 0.25], ["Zr", "4c", 0, 0, 0], ["O", "4a", 0, 0, 0.25], ["O", "8h", 0.1956, 0.6956, 0]], "relaxed_in": "r²SCAN", "starting_structure": "a calculated one from the Open Quantum Materials Database"}, "ground_state": {"method": "r²SCAN", "program": "dft", "energy_above_hull_meV_per_atom": 56, "magnetic_order": "none"}, "notes_on_the_results": {"notes": ["The remaining notes are on the crystal's structure and ground state.", "Another structure of this formula, a measured one (COD 2003071) in space group Pbam, lies 22 meV per atom below the crystal."]}, "run_times": {"this_property": ["r²SCAN single point with band energies, 4 runs (10 atoms, 75 k-points): from 9 s (bands at 40 k-points) to 13 s (bands at 131 k-points) on 4 vCPUs, summing to 43 s.", "r²SCAN single point with band energies, 2 runs (10 atoms, 75 k-points, bands at 320 k-points): 9 s each on 16 vCPUs (AMD EPYC).", "BoltzTraP2, band interpolation and Boltzmann transport (10 atoms, 2 bands, 387 irreducible k-points): 18 s on 4 vCPUs (AMD EPYC).", "Together these used 8.9 vCPU-minutes."]}}